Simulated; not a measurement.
{"formula": "MnAlTe4", "space_group": "P2/m", "property": "magnetic moments under pressure", "method": {"name": "r²SCAN+rVV10, from cells of slightly less and more volume with the shape and atoms relaxed, at 0 K", "program": "dft", "known_error": "In our tests of r²SCAN on three strongly magnetic metals, the net moment's fall with pressure was within 12% of the measured one in two of them, but three times too small in YFe₂, and in 29 crystals whose d ln m/d ln V was 1 or more, another meta-GGA found no magnetic order in half, and typically differed by a factor of two in the rest."}, "notes": ["Its molecules, chains or layers are only weakly bound to one another, so the modulus, and any slope per GPa, is rough.", "The values leave out spin–orbit coupling.", "The remaining notes are on the crystal's structure and ground state.", "r²SCAN+rVV10 can give a metal moments that are too large, or that the real one lacks, and can choose the wrong order."], "caution": "The crystal's structure or ground state is in some doubt; see the notes after the results.", "structure": {"cell": {"a": 6.018, "b": 3.909, "c": 6.833, "beta": 90.7}, "sites": [["Mn", "1a", 0, 0, 0], ["Al", "1f", 0, 0.5, 0.5], ["Te", "2m", 0.2589, 0, 0.678], ["Te", "2n", 0.25, 0.5, 0.1633]], "relaxed_in": "r²SCAN+rVV10", "starting_structure": "a calculated one from the Alexandria database"}, "values": {"log_moment_slope_with_log_volume": 0.23, "hydrostatic_bulk_modulus_GPa": 33.2}, "ground_state": {"method": "r²SCAN+rVV10", "program": "dft", "energy_above_hull_meV_per_atom": 74, "magnetic_order": "antiferromagnetic", "kind_of_order_is_decided_in_this_method": false}, "notes_on_the_results": {"notes": ["With 2% less and more volume (steps of 0.02 in ln V), and the shape and atoms relaxed, in the same magnetic order, the pressure changes by +0.71 and −0.62 GPa, which is a bulk modulus of 33.2 GPa. Each 1% of volume changes a by 0.92%, b by −0.05% and c by 0.12%, and the angles too.", "The integral of the spin density's size, which is 0.77 μB per atom, changes by −0.54% when squeezed and by +0.39% when stretched, so d ln m/d ln V is 0.23.", "The remaining notes are on the crystal's structure and ground state.", "The magnetic order is undecided, since the lowest states are too close to rank with confidence.", "In its magnetic order, a distortion shifts atoms by up to 0.03 Å, which is averaged out in the structure that is given."]}, "run_times": {"this_property": ["r²SCAN+rVV10 relaxation in a fixed cell, 9 runs (24 atoms, 140 k-points, spin-polarised): from 54 s (1 step) to 1.8 min (4 steps) on 16 vCPUs (AMD EPYC), summing to 13 min."]}}